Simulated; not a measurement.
{"formula": "GeSb4S7", "space_group": "P2_1/m", "property": "point defect", "of": {"defect": "Ge vacancy"}, "method": {"name": "r²SCAN+rVV10 supercell at one k-point, searched from several starting structures in PBEsol, corrected for its size, and set against HSE06's band edges", "program": "VASP 6.6.1, with our DFT code for the band edges and the permittivity, and pydefect 0.10.1 for the correction", "known_error": "This sort of defect wasn't checked systematically, but donors' levels deeper than 0.1 eV were 0.4 eV from measured ones on average, and anion vacancies' 0.6 eV; formation energies were 0.5 eV off for Schottky and Frenkel pairs, nearly all in halides, and a like calculation of neutral oxygen vacancies was 0.8 eV off."}, "notes": ["Charges from +2 to −2 were calculated, in a supercell of 72 atoms whose images lie 11.3 Å apart. There, at one mean-value k-point, away from Γ, VASP relaxed 24 defect structures with PBEsol, and then, with r²SCAN+rVV10, the best at each charge that the defect held. A relaxation stops, often at its first step in the second functional, once it is predicted to gain under 4 meV more in the first or 8 meV in the second, and that gain is counted. One that runs out of steps may have up to 50 meV left. The size correction (after Kumagai and Oba) uses a static permittivity of 11 to 90 by axis.", "At a charge of 0 or above, the vacancy's holes can bond the anions around it in many ways. So further starting structures brought those anions together, or moved one towards the empty site. The most promising new structures, if any, were also relaxed in r²SCAN+rVV10, and count where it finds them clearly lower. A still lower one isn't ruled out.", "Only the nearest neighbours are listed, so longer bonds may be left out.", "The remaining notes are on the crystal's structure and ground state.", "The gap in r²SCAN+rVV10 is typically 20 to 30% too narrow, by our tests."], "caution": "Some of these results are doubtful; see the notes after them.", "values": {"host_band_gap_eV": 1.63, "stable_charges": [2, -2], "transition_levels": [{"charges": "+2/-2", "above_valence_band_eV": 0.52, "below_conduction_band_eV": 1.11}], "formation_energy_with_fermi_level_at_valence_band_top_eV": {"+2": 0.1, "+1": 1.41, "0": 1.62, "-2": 2.19}, "formation_energy_with_fermi_level_in_mid_gap_eV": 0.56, "growth_for_these_energies": {"favours_the_defect": "most", "chemical_potentials_from_elements_at_0_K_eV": {"Ge": -0.14}, "in_equilibrium_with": ["the phases into which the crystal would decompose, in its place", "elemental Sb", "solid GeS₂ from the Materials Project", "solid Sb₂S₃ from the Materials Project"]}}, "structure": {"cell": {"a": 11.343, "b": 3.814, "c": 13.97, "beta": 104.97}, "sites": [["Ge", "2e", 0.1377, 0.25, 0.2924], ["Sb", "2e", 0.4245, 0.25, 0.8759], ["Sb", "2e", 0.555, 0.25, 0.613], ["Sb", "2e", 0.8378, 0.25, 0.0272], ["Sb", "2e", 0.8479, 0.25, 0.4515], ["S", "2e", 0.0099, 0.25, 0.6088], ["S", "2e", 0.026, 0.25, 0.8923], ["S", "2e", 0.261, 0.25, 0.4617], ["S", "2e", 0.3926, 0.25, 0.0434], ["S", "2e", 0.5409, 0.25, 0.3172], ["S", "2e", 0.7386, 0.25, 0.7524], ["S", "2e", 0.7467, 0.25, 0.1744]], "relaxed_in": "r²SCAN+rVV10", "starting_structure": "a guess, made by putting other elements into another crystal's structure, and relaxing or resizing it with learned potentials"}, "ground_state": {"method": "r²SCAN+rVV10", "program": "our DFT code", "energy_above_hull_meV_per_atom": 25, "magnetic_order": "none"}, "notes_on_the_results": {"notes": ["Aligned by the mean electrostatic potential, HSE06's valence-band top lies 0.25 eV below r²SCAN+rVV10's, and its conduction-band bottom 0.16 eV above r²SCAN+rVV10's, whose gap is 1.22 eV with the supercell's settings. These values leave out spin–orbit coupling, which narrows the ground state's gap by 0.03 eV. Unless it is said below, a deep level stays put while those edges move, so its depth changes by that edge's shift.", "The level (+2/−2) takes more than one electron at once (negative U), and there the charge +1 lies 0.78 eV higher, 0 lies 0.47 eV higher and −1 lies 0.41 eV higher with its hole self-trapped (and its self-interaction taken out).", "At a charge of −2, its 3 nearest S (at first 2.42 to 2.54 Å away) move about 0.15 Å outwards. At a charge of +2, one S atom nearby moves 1.0 Å towards the site, and then has 1 Ge at 2.23 Å and 1 Sb at 2.52 Å, while 5 other S atoms move 0.5 to 1.0 Å, and two S have formed a bond of 2.07 Å.", "At a charge of 0 it or the atoms near it can rearrange, but the best such structure that was found misses being stable by 0.47 eV where it comes nearest: its 3 nearest S (at first 2.42 to 2.54 Å away) move by up to 0.2 Å outwards and 0.7 Å inwards, and two S have formed a bond of 2.08 Å.", "These energies put the crystal 25 meV per atom above its competing phases of other formulas, which is within the functional's error, so it is taken as level with them, which narrows the chemical potentials' range or fixes them.", "These further numbers aren't settled. The distortion that traps the hole costs 0.54 eV, so that its light would peak at 0.97 eV.", "With the Fermi level at the valence-band top, the formation energy is 2.08 eV at a charge of −1. By these runs that charge is never stable.", "With the Fermi level less than 0.54 eV below the conduction-band bottom its energy is below zero, so it would form until it had pushed the Fermi level back.", "The remaining notes are on the crystal's structure and ground state.", "Learned potentials relaxed some other structures of this formula and put them higher, and DFT didn't calculate them, so one may still be lower."]}, "run_times": {"this_property": ["Our DFT code, r²SCAN single point (24 atoms, 18 k-points): 16 s on 4 vCPUs (AMD EPYC).", "Our DFT code, r²SCAN single point (24 atoms, 72 k-points): 10 s on 16 vCPUs (AMD EPYC).", "Our DFT code, r²SCAN single point with band energies, 3 runs (24 atoms): from 12 s (42 k-points, bands at 4 k-points) to 15 s (18 k-points, bands at 26 k-points) on 16 vCPUs (AMD EPYC), summing to 42 s.", "Our DFT code, HSE06 single point with band energies (24 atoms, 30 k-points, bands at 4 k-points): 5.1 min on 32 vCPUs (AMD EPYC).", "Our DFT code, r²SCAN DFPT Γ-point phonons, permittivity and Born charges with their ground state (24 atoms, 42 k-points, further k-points of its own for the field's response): 3.6 min on 16 vCPUs (AMD EPYC).", "Our DFT code, r²SCAN DFPT Γ-point phonons with their ground state (24 atoms, 160 k-points): 11 min on 16 vCPUs (AMD EPYC).", "pydefect, finite-size charge corrections, 24 runs: 2 to 7 s each on 4 vCPUs (Intel Xeon), summing to 65 s.", "Its runs, timed or not, include those on the perfect crystal, and any on an element, but not those behind its hull of competing phases."]}}